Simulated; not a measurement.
{"formula": "GaCrAsO6", "space_group": "P4_2nm", "property": "magnetic ground state among collinear orders", "method": {"name": "r²SCAN+U (U = 1 eV on Cr)", "program": "dft", "known_error": "On oxides and halides with a U in our tests, it told rightly whether a magnet has a net moment or is an antiferromagnet in 158 of 184, missed measured ordered moments by 0.3 μB on average, and gave an order to 10 of 11 that really have none. Its competing phases and elements may have used one too. Put on one zero, their energies agreed within 0.13 meV per atom in nine of ten, but about one magnetic run in fifty ended in another state."}, "notes": ["The moments are spins alone, and a site's is that within a sphere whose radius is about 0.4 of its atom's shortest bond.", "A label such as O2 counts that element's sites, in the structure's order."], "caution": "Some of these results are doubtful; see the notes after them.", "values": {"magnetic_order": "ferromagnetic", "kind_of_order_is_decided_in_this_method": true, "net_moment_μB_per_formula_unit": 2.0, "magnetisation_T": 0.27, "site_moments_μB": {"Cr": 1.76, "O2": -0.05}, "list_of_orders": [{"order": "parallel spins", "energy_meV_per_magnetic_atom": 0}, {"order": "spins opposed in all of the Cr–Cr pairs at 4.42 Å, half at 5.36 Å and none at 6.25 Å", "energy_meV_per_magnetic_atom": 1.5}, {"order": "spins opposed in half of the Cr–Cr pairs at 4.42 Å, half at 5.36 Å and all at 6.25 Å", "energy_meV_per_magnetic_atom": 3.1}, {"order": "spins opposed in half of the Cr–Cr pairs at 4.42 Å, half at 5.36 Å and half at 6.25 Å", "energy_meV_per_magnetic_atom": 3.5}]}, "structure": {"cell": {"a": 4.417, "c": 8.721}, "sites": [["Ga", "2a", 0, 0, 0], ["Cr", "2a", 0, 0, 0.3307], ["As", "2a", 0, 0, 0.6647], ["O", "4c", 0.1882, 0.1882, 0.5043], ["O", "4c", 0.1957, 0.1957, 0.8239], ["O", "4c", 0.206, 0.206, 0.1684]], "relaxed_in": "r²SCAN+U (U = 1 eV on Cr)", "starting_structure": "a calculated one from the Alexandria database"}, "ground_state": {"method": "r²SCAN+U", "program": "dft", "energy_above_hull_meV_per_atom": 36}, "notes_on_the_results": {"notes": ["By their coarse meshes of k-points, the list's energies can be several meV off.", "This is the lowest state found from 14 collinear starts. The list's distances and energies, per Cr, are from rougher runs with fewer k-points, on the structure relaxed from parallel spins. With the full k-points, and relaxed only where that promised a gain, the best other state of short period lies 2.7 meV per Cr higher. An order that turns over less often, as with two layers up and two down, lies closer to parallel spins, at +1.5 meV per Cr with the full k-points, but isn't counted as the best other state. The list leaves out further states, from +4.9 up.", "The electrons with a U may settle in several states, and this is the lowest that a search found in this cell.", "In our tests on oxides of tetravalent or pentavalent Cr, so narrow a gap in r²SCAN with a U was typically a quarter of HSE06's. So it may be several times too narrow, though the only one that we could set against measurement was too wide."]}}